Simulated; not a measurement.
{"formula": "C19H16AuClN2", "space_group": "Cc", "property": "Mössbauer parameters", "of": {"nucleus": "197Au"}, "method": {"name": "r²SCAN+rVV10", "program": "dft", "known_error": "Those of linear gold(I) were 11 to 38% too small, and those of square-planar gold(III) up to 1.9 mm/s off, most of all where the measured one is near zero."}, "notes": ["Spin–orbit coupling is left out, which can move the gradients at and beside Au. In our tests it moved some heavy elements' by next to nothing, and Bi's in Bi₂Se₃ by over half.", "The line was fitted to shifts from −1.47 to +2.45 mm/s, so one outside that range may be further off.", "The remaining notes are on the crystal's structure and ground state.", "In a crystal of molecules, the gap in r²SCAN+rVV10 was typically 35 to 45% narrower than by G₀W₀ in our tests."], "values": {"sites": {"Au": {"isomer_shift_mm_per_s": null, "quadrupole_splitting_mm_per_s": -6.7, "Vzz_1e21_V_per_m2": -63.1, "asymmetry": 0.08, "Vzz_axis": "towards a neighbouring C"}}}, "structure": {"cell": {"a": 9.991, "b": 18.392, "c": 8.828, "beta": 99.62}, "sites": [["N", "4a", -0.0019, 0.1558, 0.0059], ["N", "4a", 0.0287, 0.1797, 0.2475], ["H", "4a", 0.0192, 0.2039, 0.7984], ["H", "4a", 0.0688, 0.253, 0.4311], ["H", "4a", 0.0492, 0.1609, 0.4828], ["H", "4a", 0.0757, 0.4835, 0.0318], ["H", "4a", 0.1372, 0.0458, 0.5227], ["H", "4a", 0.1331, 0.3565, 0.9662], ["H", "4a", 0.1995, 0.1884, 0.4151], ["H", "4a", 0.2161, 0.7932, 0.2164], ["H", "4a", 0.2224, 0.4508, 0.7362], ["H", "4a", 0.2789, 0.3463, 0.4662], ["H", "4a", 0.3193, 0.3168, 0.7769], ["H", "4a", 0.335, 0.0415, 0.4043], ["H", "4a", 0.338, 0.2977, 0.1127], ["H", "4a", 0.3996, 0.4499, 0.9524], ["H", "4a", 0.4365, 0.1528, 0.6802], ["H", "4a", 0.4959, 0.0282, 0.7778], ["Au", "4a", 0.2962, 0.1616, 0.1447], ["C", "4a", 0.0183, 0.1484, 0.8434], ["C", "4a", 0.0892, 0.0048, 0.4429], ["C", "4a", 0.0966, 0.1666, 0.1297], ["C", "4a", 0.0904, 0.1968, 0.4038], ["C", "4a", 0.1505, 0.1129, 0.8262], ["C", "4a", 0.1661, 0.4571, 0.0923], ["C", "4a", 0.182, 0.0415, 0.8776], ["C", "4a", 0.1983, 0.3862, 0.0559], ["C", "4a", 0.2425, 0.1519, 0.755], ["C", "4a", 0.2492, 0.4944, 0.2079], ["C", "4a", 0.3094, 0.0131, 0.8624], ["C", "4a", 0.3144, 0.3539, 0.1365], ["C", "4a", 0.3658, 0.1218, 0.7355], ["C", "4a", 0.3686, 0.4632, 0.2879], ["C", "4a", 0.371, 0.3381, 0.5467], ["C", "4a", 0.3995, 0.0521, 0.7909], ["C", "4a", 0.3907, 0.3235, 0.6991], ["C", "4a", 0.3994, 0.3911, 0.252], ["C", "4a", 0.453, 0.4929, 0.9029], ["Cl", "4a", 0.0293, 0.3435, 0.6664]], "relaxed_in": "r²SCAN+rVV10", "starting_structure": "a measured one from the Crystallography Open Database"}, "ground_state": {"method": "r²SCAN+rVV10", "program": "dft", "energy_above_hull_meV_per_atom": 210, "magnetic_order": "none"}, "notes_on_the_results": {"notes": ["The parameters are for atoms at rest. Velocities are for the γ ray of 77.3 keV. The splitting has the sign of eQVzz, for the ground level's tabulated quadrupole moment Q of +547 mb (Stone, IAEA, INDC(NDS)-0833, 2021).", "At Au the isomer shift comes out as +3.85 mm/s.", "By Löwdin's projections in the DFT code, Au's d orbitals hold 9.59 electrons, and dxy + dx²−y² − (dxz + dyz)/2 − dz² is +0.33, with z along the axis of Vzz. These counts move charge from anions to cations, so they compare only between sites with like neighbours, and to about 0.03 electron. A positive imbalance makes Vzz more positive, but uneven p orbitals, which aren't counted, often outweigh it.", "The isomer shift is against a source in Pt, from the density at the nucleus by a straight line that is fitted to the measured shifts of 12 sites. It misses those by nearly a fifth of their range, so the shift isn't given as a value."]}, "run_times": {"this_property": ["r²SCAN+rVV10 single point with electric field gradients (78 atoms, 60 k-points): 6.0 min on 4 vCPUs (Intel Xeon).", "r²SCAN+rVV10 single point (78 atoms, 60 k-points): 44 s on 16 vCPUs (AMD EPYC).", "Together these used 36 vCPU-minutes."]}}